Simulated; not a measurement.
{"formula": "VMnCo4Si2", "space_group": "R-3m", "property": "plasma frequency and Fermi velocity", "method": {"name": "r²SCAN", "program": "The DFT code and BoltzTraP2 26.3.1", "known_error": "In our tests on 28 metals, its plasma frequencies missed the measured ones by 13% in the median and were mostly too high, most of all in the magnets Fe and FeSn, at 1.7 and 2.6 times the measured."}, "notes": ["BoltzTraP2 interpolated the bands from 663 irreducible k-points. The sums over the Fermi surface are at 300 K, without spin–orbit coupling. The plasma frequency is Drude's, unscreened. All electrons are taken to have one mean free path λ, which isn't calculated. Correlations that make electrons heavier are left out.", "These are the figures of the magnetic order that is given, and can change much with that order.", "The remaining notes are on the crystal's structure and ground state.", "r²SCAN puts the magnetic metals Cr, Fe and Co too low in energy beside many of their compounds, so one that has been made can seem unstable, most of all where that element is among its competing phases.", "r²SCAN can give a metal moments that are too large, or that the real one lacks, and can choose the wrong order."], "structure": {"cell": {"a": 3.973, "c": 19.433}, "sites": [["V", "3a", 0, 0, 0], ["Mn", "3b", 0, 0, 0.5], ["Co", "6c", 0, 0, 0.1239], ["Co", "6c", 0, 0, 0.3742], ["Si", "6c", 0, 0, 0.2491]], "relaxed_in": "r²SCAN", "starting_structure": "a calculated one from the Materials Project"}, "values": {"plasma_frequency_eV": 2.34, "rms_fermi_velocity_1e5_m_per_s": 2.31, "resistivity_times_mean_free_path_1e-16_ohm_m2": 22.3, "lowest_plasma_frequency_eV": 2.13, "highest_plasma_frequency_eV": 2.44, "resistivity_times_mean_free_path_along_best_axis_1e-16_ohm_m2": 20.6, "resistivity_times_mean_free_path_along_worst_axis_1e-16_ohm_m2": 26.5, "spin_polarisation_of_current_percent": 100}, "ground_state": {"method": "r²SCAN", "program": "dft", "energy_above_hull_meV_per_atom": 8, "magnetic_order": "ferromagnetic"}, "notes_on_the_results": {"notes": ["The plasma frequency is 2.44 eV in the ab plane and 2.13 along c, with a root mean square of 2.34.", "The resistivity times λ is 20.6 × 10⁻¹⁶ Ω m² in the ab plane and 26.5 along c, with a harmonic mean of 22.3.", "The mean plasma frequency is 2.34 eV for the majority spin and 0.00 eV for the minority spin, which add in squares. In these sums the two spins have 0.44 and 0.00 states per eV and atom. With one relaxation time, the current's spin polarisation is 100%, in favour of the majority spin.", "The remaining notes are on the crystal's structure and ground state.", "The crystal lies 8 meV per atom above another structure of this formula, one from our own calculations in space group P4/mmm."]}, "run_times": {"this_property": ["r²SCAN single point with band energies, 6 runs (8 atoms, 1,323 k-points, spin-polarised): from 9 s (bands at 98 k-points) to 22 s (bands at 332 k-points) on 16 vCPUs (AMD EPYC), summing to 1.8 min.", "BoltzTraP2, band interpolation and Boltzmann transport, 3 runs (8 atoms): from 4 s (6 bands, 98 irreducible k-points) to 6 s (7 bands, 663 irreducible k-points) on 4 vCPUs (AMD EPYC), summing to 14 s.", "Together these used 30 vCPU-minutes."]}}